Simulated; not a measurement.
{"formula": "BaPdTeO6", "space_group": "P312", "property": "point defect", "of": {"defect": "N on O's site"}, "method": {"name": "r²SCAN supercell at one k-point, searched from several starting structures in PBEsol, corrected for its size, and set against HSE06's band edges", "program": "VASP 6.6.1, with our DFT code for the band edges and the permittivity, our DFT code for the search for higher spins, and pydefect 0.10.1 for the correction", "known_error": "Twenty-four acceptors' levels were 0.26 eV from measured ones on average, and mostly too deep; formation energies were 0.5 eV off for Schottky and Frenkel pairs, nearly all in halides, and a like calculation of neutral oxygen vacancies was 0.8 eV off."}, "notes": ["Charges from +1 to −1 were calculated, in a supercell of 72 atoms whose images lie 10.4 Å apart. There, at one mean-value k-point, away from Γ, VASP relaxed eight defect structures with PBEsol, and then, with r²SCAN, the best at each charge that the defect held. A relaxation stops, often at its first step in the second functional, once it is predicted to gain under 4 meV more in the first or 8 meV in the second, and that gain is counted. One that runs out of steps may have up to 50 meV left. The size correction (after Kumagai and Oba) uses a static permittivity of 7.7 to 11.4 by axis.", "The remaining notes are on the crystal's structure and ground state.", "In our tests on compounds of Rh, Ir, Pd, Pt or Au with oxygen or a halogen, the gap in r²SCAN was typically 30 to 50% narrower than HSE06's, which may itself be too wide."], "caution": "Some of these results are doubtful; see the notes after them.", "structure": {"cell": {"a": 5.22, "c": 5.841}, "sites": [["Ba", "1a", 0, 0, 0], ["Pd", "1d", "1/3", "2/3", 0.5], ["Te", "1f", "2/3", "1/3", 0.5], ["O", "6l", 0.3798, 0.0095, 0.6873]], "relaxed_in": "r²SCAN", "starting_structure": "a calculated one from the Alexandria database"}, "values": {"host_band_gap_eV": 3.32, "stable_charges": null, "transition_levels": [{"charges": "+1/0", "above_valence_band_eV": null, "below_conduction_band_eV": null}, {"charges": "0/-1", "above_valence_band_eV": 2.56, "below_conduction_band_eV": 0.76}], "formation_energy_with_fermi_level_at_valence_band_top_eV": {"+1": null, "0": 4.18, "-1": 6.74}, "formation_energy_with_fermi_level_in_mid_gap_eV": 4.18, "growth_for_these_energies": {"chemical_potentials_from_elements_at_0_K_eV": {"N": -1.03, "O": -0.74}, "in_equilibrium_with": ["N₂ gas at 1000 K and 1 bar", "solid BaTeO₄ from the Materials Project", "solid PdO from the Materials Project"]}, "unpaired_electrons": {"+1": null, "0": 1, "-1": 0}, "capture_of_a_carrier": {"charge_before": -1, "captures": "hole", "zero_phonon_line_eV": 2.56, "relaxation_energy_eV": 0.71, "mean_phonon_energy_meV": 52, "huang_rhys_factor": 13.6, "classical_barrier_to_nonradiative_capture_eV": 1.19, "emission_peak_if_radiative_eV": 1.84, "emission_width_at_300_K_eV": 0.52}}, "ground_state": {"method": "r²SCAN", "program": "our DFT code", "energy_above_hull_meV_per_atom": 0, "magnetic_order": "none"}, "notes_on_the_results": {"notes": ["Aligned by the mean electrostatic potential, HSE06's valence-band top lies 0.96 eV below r²SCAN's, and its conduction-band bottom 0.40 eV above r²SCAN's, whose gap is 1.97 eV with the supercell's settings. These values leave out spin–orbit coupling, which narrows the ground state's gap by 0.05 eV. Unless it is said below, a deep level stays put while those edges move, so its depth changes by that edge's shift.", "At a charge of −1, it has 1 Te at 1.95 Å, 1 Pd at 1.98 Å and 1 Ba at 2.64 Å, where O had 1 Te at 1.94 Å, 1 Pd at 2.01 Å and 1 Ba at 2.68 Å. At a charge of 0, with one unpaired electron and 76% of the atoms' spin on one N, it has 1 Pd at 1.93 Å, 1 Te at 2.06 Å and 1 Ba at 2.79 Å, where O had 1 Te at 1.94 Å, 1 Pd at 2.01 Å and 1 Ba at 2.68 Å. At a charge of +1, it has 1 Pd at 1.87 Å, 1 Te at 2.07 Å and 1 Ba at 2.85 Å, where O had 1 Te at 1.94 Å, 1 Pd at 2.01 Å and 1 Ba at 2.68 Å.", "By these energies the crystal can't form from O₂ at 1000 K and 1 bar (−1.10 eV for O), so the growth that needs the least of that gas is taken, whether or not it is the best.", "Where a closed shell's last filled and first empty orbitals lay close in energy and were at least partly localised, our DFT code relaxed it in r²SCAN both without spin and as a triplet. For the charge of +1, where they lay 0.12 eV apart, the triplet lies 0.61 eV higher than the closed shell once the spread carriers have moved with the band edges (0.34 eV lower before). So the spin at +1 is unsure in r²SCAN. For the charge of −1, where they lay 0.78 eV apart, the triplet lies 0.41 eV higher than the closed shell. No state with opposed spins and no net moment was sought.", "For the charge of +1 the higher spin is passed over only for how its spread carriers are counted. With the true, wider gap the defect might hold them otherwise than in r²SCAN, and that spin might then be the lower. So the energy at a charge of +1 turns on that, and isn't settled. That leaves the list of stable charges and the level (+1/0) unsettled.", "At a charge of −1 the defect can capture a hole from the valence-band top, which frees 2.56 eV. The atoms then move, by 3.0 amu^½ Å in mass-weighted distance, and give 0.71 eV to phonons, so the emission peaks at 1.84 eV. Of that relaxation, 0.26 eV is the correction for the cell's size, mostly for the ions' polarisation beyond it. The motion and its forces are only those within the cell. By the forces that set off that motion, the phonons' mean energy is 52 meV, and so the Huang–Rhys factor is 14. That makes the band 0.46 eV wide at half its height in the cold, and 0.52 eV at 300 K. The two states' parabolas cross 1.2 eV up, which is the classical barrier to capture without light. Any error in HSE06's gap passes into these energies. Stiff modes rule the phonons' mean energy, so the Huang–Rhys factor is a lower bound. The hole is taken from its band's edge, though by this method it first traps itself in this crystal, by 0.37 eV, which would lower the zero-phonon line by as much. In our tests in GaN, this method's emission peaks were 0.15 to 0.9 eV too low.", "This method gives each carrier all of its band edge's move from r²SCAN to HSE06, or none of it, though a carrier may really take a part. Carriers that several atoms near the defect share are given none, which may leave the calculated state too low at a charge of +1. So the energy at a charge of +1 turns on that, and isn't settled. That leaves the same results unsettled.", "By this method, the last hole at a charge of +1 is bound hardly more deeply, if at all, than one that traps itself in the perfect crystal, which gains 0.37 eV with its self-interaction avoided. So it may belong or pass to the host, and that charge may not be stable. By this method, the last electron at a charge of −1 is bound hardly more deeply, if at all, than one that traps itself in the perfect crystal, which gains 0.69 eV with its self-interaction avoided. So it may belong or pass to the host, and that charge may not be stable. Only the nearest neighbours are listed, so longer bonds may be left out. In such a compound of Pd, HSE06's gap may be too wide as well as too narrow, and the levels' depths err with it. The edges' error also passes into the formation energies of charged states, and of those with a shallow or localised carrier.", "With two or more holes, this defect may have a lower structure than the search found, since the atoms around it can then bond or move in more ways than were tried. So the values that this is likeliest to change aren't given, and the others are for the structures that were found."]}, "run_times": {"this_property": ["Our DFT code, r²SCAN single point (9 atoms, 81 k-points): 12 s on 4 vCPUs (Intel Xeon).", "Our DFT code, HSE06 single point with band energies (9 atoms, 81 k-points, bands at 1 k-point): 19 s on 16 vCPUs (AMD EPYC).", "Our DFT code, r²SCAN single point with band energies (9 atoms, 180 k-points, bands at 4 k-points): 16 s on 4 vCPUs (Intel Xeon).", "Our DFT code, r²SCAN DFPT Γ-point phonons, permittivity and Born charges with their ground state (9 atoms, 5×5×5 k-mesh, further k-points of its own for the field's response): 25 s on 16 vCPUs (AMD EPYC).", "pydefect, finite-size charge corrections, 20 runs: 2 to 3 s each on 4 vCPUs, summing to 42 s.", "Our DFT code, r²SCAN relaxation of a supercell's atoms, to compare its spins, 4 runs (72 atoms, 1 k-point): from 63 s (3 steps) to 14 min (spin-polarised, 8 steps) on 4 vCPUs (Intel Xeon), summing to 21 min.", "Its runs, timed or not, include those on the perfect crystal, and any on an element, but not those behind its hull of competing phases."]}}